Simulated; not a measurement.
{"formula": "PdIn10S10", "space_group": "Pbam", "property": "refractive index and optical absorption", "method": {"name": "r²SCAN+rVV10 by independent particles, moved to HSE06's gap, without excitons, local fields, phonons or spin–orbit coupling", "program": "dft"}, "notes": ["Coordinates of k are in the reciprocal axes of the conventional cell."], "caution": "Some of these results are doubtful; see the notes after them.", "structure": {"cell": {"a": 11.431, "b": 11.947, "c": 7.355}, "sites": [["Pd", "2a", 0, 0, 0], ["In", "4f", 0, 0.5, 0.2686], ["In", "4g", 0.1667, 0.1512, 0], ["In", "4h", 0.1422, 0.2199, 0.5], ["In", "8i", 0.1246, 0.907, 0.2493], ["S", "4g", 0.1104, 0.6094, 0], ["S", "4h", 0.075, 0.7679, 0.5], ["S", "4h", 0.2219, 0.0334, 0.5], ["S", "8i", 0.1679, 0.3246, 0.219]], "relaxed_in": "r²SCAN+rVV10", "starting_structure": "a calculated one from the Open Quantum Materials Database"}, "values": {"refractive_index_at_589_nm": null, "onset_of_direct_absorption_at_1_per_μm_eV": null}, "ground_state": {"method": "r²SCAN+rVV10", "program": "dft", "energy_above_hull_meV_per_atom": 49, "magnetic_order": "none"}, "notes_on_the_results": {"notes": ["The unshifted direct gap is under 0.15 eV. The dipoles grow as one over that gap, and a shift doesn't shrink them, so the absorption near the edge can be far too high. So none of the figures in these notes is given as a value.", "Optical spectrum by independent particles, in the DFT code with r²SCAN+rVV10, without excitons, local fields, phonons or spin–orbit coupling. Every transition is moved up by 0.20 eV, which makes the least direct gap 0.32 eV, as in HSE06. That is also its band gap.", "The transition across r²SCAN+rVV10's least direct gap, at the zone-boundary point k = (0, 0, 0.5), is weak: its Kane energy 2|p|²/m is 0.45 eV, as a mean over polarisations (0.00 along a, 0.00 along b and 1.4 along c). The first one at that point whose mean Kane energy is 1 eV or more lies 1.03 eV higher.", "Averaged over polarisations, absorption reaches 1 per μm (10⁴ cm⁻¹) at 0.37 eV, which is 0.06 eV above the band gap of 0.32 eV, and 10 per μm at 1.52 eV. At 589 nm (2.10 eV) it is 9.0 per μm.", "Some polarisation reaches 1 per μm at 0.32 eV, and at 1.05 eV all of them do, a spread of 0.73 eV. By axis, it is first reached at 1.05 eV along a, 0.47 eV along b and 0.32 eV along c.", "Up to 7 eV, the mean ε₂, smoothed by 0.1 eV, has peaks of 3.7 at 1.5 eV, 8.7 at 3.0 eV and 9.9 at 4.7 eV.", "With the ions held, the mean permittivity is 11.12 in the static limit, for a long-wave index of 3.33 and a birefringence of 0.703. At 589 nm the mean refractive index is 3.54 (3.99 along a, 3.48 along b and 3.10 along c), with a birefringence of 0.889. That photon's energy lies above the direct gap, so the index there is the real part of a complex one, and can change fast with the wavelength. The mean index rises by 0.1233 from 656 to 486 nm, for an Abbe number of 20.6, which doesn't count, since the crystal absorbs at or near those wavelengths.", "Sunlight (AM1.5G) offers 68.7 mA/cm² above the band gap of 0.32 eV, of which a film 500 nm thick on a mirror, with no reflection at its front, absorbs 65.0. With only the radiative loss of a perfect absorber with that gap, the film's efficiency would be 5.4%.", "The shift exceeds the gap that it corrects, so the strength of the absorption near the edge is uncertain.", "The remaining notes are on the crystal's structure and ground state.", "In r²SCAN+rVV10, a gap as narrow as this crystal's is often half the real one, or less."], "on_the_method": {"known_error": "Our tests don't cover a spectrum that fails its checks."}}, "run_times": {"this_property": ["HSE06 single point with band energies, 3 runs (42 atoms, 4 k-points): from 25 s to 36 s (both of those: bands at 4 k-points) on 32 vCPUs, summing to 90 s.", "HSE06 single point (42 atoms, 4 k-points): 20 s on 32 vCPUs (Intel Xeon).", "r²SCAN+rVV10 single point with independent-particle optics (42 atoms, 45 k-points, 402 bands, k·p interpolation between the k-points): 2.4 min on 16 vCPUs (AMD EPYC).", "r²SCAN+rVV10 single point with independent-particle optics (42 atoms, 45 k-points, 1 k-point for the optics, 62 empty bands): 47 s on 16 vCPUs (AMD EPYC).", "Together these used 1.8 vCPU-hours."]}}